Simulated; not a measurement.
{"material": "AlN with Ga on 16.7% of the cation sites and La on 16.7% of the cation sites, stress-free", "series": ["AlN with 8 X on cation sites and 8 La on cation sites, in a cell of 48 formula units, stress-free: the element X changes", "AlN with 8 Ga on cation sites and 8 X on cation sites, in a cell of 48 formula units, stress-free: the element X changes", "AlN with n Ga on cation sites and n La on cation sites, in a cell of 48 formula units, stress-free: the number n changes"], "method": "Plane-wave PAW DFT in our DFT code, with static nuclei, in a neutral periodic cell of 48 formula units, Al32Ga8La8N48. Structures were searched with the learned potential PET-MAD, which also proposed the steps, and relaxed on r²SCAN+rVV10's forces at the k-point (¼, ¼, ¼). Values in r²SCAN, PBEsol and LDA are each relaxed again in that functional, on its own lattice, and HSE06's are single points on the r²SCAN+rVV10 structures. Energies, gaps and charges are taken on four k-points that include Γ, after a search for lower electronic states, which also tries spin in the main method, and in the others if the gap is narrow. A gap is between the last filled and the first empty level there, a defect's included. The smooth cutoff is centred at 570 eV, or 510 eV in HSE06. The cell's size and c/a are free, and it keeps its hexagonal or cubic shape. The cations are in one fixed quasi-random arrangement. Coordinations are Hoppe's effective ones, with their weighted bond lengths. The layered structure is the wurtzite's own cell, relaxed with each column's mean buckling held at zero, so it needn't be a minimum. Rock salt and zinc blende have a quasi-random arrangement of their own. Two cells' levels are lined up by the mean electrostatic potential at their N atoms. There is no vibrational, surface or interface energy.", "known_errors": ["The checks against measurements give mean differences, for r²SCAN+rVV10 unless another method is named. Our marks were set beforehand. A value's is in brackets, and changes between compositions or stresses have to be within 50% of their size, with 80% going the right way.", "The lattice constant a, against AlScN and GaScN films: 0.8% off on 13 values (mark 1%); the changes are 31% off; 9 of 9 go the right way. This met our marks.", "The ratio c/a, against AlScN, AlBN, GaScN and ZnMgO films: 0.9% off on 20 values (mark 1.5%); the changes are 33% off; 12 of 12 go the right way. This met our marks.", "The HSE06 gap, against AlScN, AlBN, AlYN and ZnMgO films: 12% off on 13 values (mark 10%); the changes are 39% off; 7 of 8 go the right way. This missed our marks.", "The dopant's share past which rock salt is lower than wurtzite, against where it first appears in films: 33% off on 4 values (mark 25%). This missed our marks. It's 49% against 35 to 40% in AlScN, 37% against 58% in ZnMgO, and 19% against 30% in AlCrN.", "Other dopants weren't checked, nor the effects of vacancies or strain.", "VASP's r²SCAN+rVV10 differs by 1% on 7 energies (of 339 meV per formula unit on average).", "In undoped crystals, on 33 energies (of 350 meV per formula unit on average), the differences from the RPA are 3% for r²SCAN+rVV10, 5% for r²SCAN, 9% for PBEsol, 6% for LDA and 4% for HSE06.", "A doped cell's stress-free phases are searched twice, the second time harder. So a lower form may remain.", "Another quasi-random arrangement of the dopants changed 36 energies between phases by 5% on average, and 27 meV per formula unit at most."], "energy_over_the_wurtzite_phase_meV_per_formula_unit": {"layered hexagonal (held flat)": {"r²SCAN+rVV10": 343.1, "r²SCAN": 347.9, "PBEsol": 292.9, "LDA": 300.8, "HSE06": 338.6, "methods_agree_on_the_sign": "yes"}, "zinc blende": {"r²SCAN+rVV10": 26.5, "r²SCAN": 26.7, "PBEsol": 27.1, "LDA": 26.8, "HSE06": 31.3, "methods_agree_on_the_sign": "yes"}}, "lowest_of_these": {"r²SCAN+rVV10": "wurtzite", "r²SCAN": "wurtzite", "PBEsol": "wurtzite", "LDA": "wurtzite", "HSE06": "wurtzite"}, "changes": {"from": "AlN, stress-free", "the layered hexagonal (held flat) phase's energy over the wurtzite phase's, in meV per formula unit": {"r²SCAN+rVV10": 125.7, "r²SCAN": 120.5, "PBEsol": 108.2, "LDA": 119.6, "HSE06": 122.7, "methods_agree_on_the_sign": "yes"}, "the zinc blende phase's energy over the wurtzite phase's, in meV per formula unit": {"r²SCAN+rVV10": -21.4, "r²SCAN": -21.6, "PBEsol": -17.4, "LDA": -18.3, "HSE06": -21.0, "methods_agree_on_the_sign": "yes"}, "the wurtzite phase's gap, in eV": {"r²SCAN+rVV10": -2.39, "r²SCAN": -2.37, "PBEsol": -2.11, "LDA": -2.33, "HSE06": -2.31, "methods_agree_on_the_sign": "yes"}, "the wurtzite phase's last filled and first empty levels, in eV": {"HSE06": [0.92, -1.39]}}, "phases": {"wurtzite": {"search": "PET-MAD relaxed 51 starts, of which 51 kept this phase, and r²SCAN+rVV10 refined 2.", "r²SCAN+rVV10": {"a_A": 3.256, "c_A": 5.215, "c_over_a": 1.602, "mean_u": 0.382, "least_and_most_buckling_of_a_column_A": [0.07, 0.8], "volume_per_cation_site_A3": 23.94, "by_element": {"Al": {"coordination": 3.9, "bond_A": 1.914, "bader_charge_e": 2.48}, "Ga": {"coordination": 3.9, "bond_A": 1.971, "bader_charge_e": 1.61}, "La": {"coordination": 4.1, "bond_A": 2.346, "bader_charge_e": 1.81}, "N": {"coordination": 3.5, "bond_A": 1.932, "bader_charge_e": -2.23}}}, "r²SCAN": {"a_A": 3.262, "c_A": 5.224}, "PBEsol": {"a_A": 3.26, "c_A": 5.212}, "LDA": {"a_A": 3.233, "c_A": 5.172}, "gap_eV": {"r²SCAN+rVV10": 2.5, "r²SCAN": 2.53, "PBEsol": 2.0, "LDA": 2.09, "HSE06": 3.32}}, "layered hexagonal (held flat)": {"r²SCAN+rVV10": {"a_A": 3.452, "c_A": 4.544, "c_over_a": 1.317, "mean_u": 0.5, "least_and_most_buckling_of_a_column_A": [0.0, 0.0], "volume_per_cation_site_A3": 23.44, "by_element": {"Al": {"coordination": 4.0, "bond_A": 1.947, "bader_charge_e": 2.5}, "Ga": {"coordination": 3.7, "bond_A": 1.977, "bader_charge_e": 1.61}, "La": {"coordination": 4.5, "bond_A": 2.343, "bader_charge_e": 1.79}, "N": {"coordination": 3.6, "bond_A": 1.963, "bader_charge_e": -2.23}}}, "r²SCAN": {"a_A": 3.452, "c_A": 4.581}, "PBEsol": {"a_A": 3.469, "c_A": 4.486}, "LDA": {"a_A": 3.443, "c_A": 4.439}, "gap_eV": {"r²SCAN+rVV10": 2.04, "r²SCAN": 2.08, "PBEsol": 1.65, "LDA": 1.73, "HSE06": 2.67}, "last_filled_and_first_empty_levels'_shifts_from_the_wurtzite_phase_eV": {"HSE06": [0.41, -0.24]}}, "rock salt": {"search": "PET-MAD relaxed 27 starts, of which 0 kept this phase, and r²SCAN+rVV10 refined 2.", "not_found": "In r²SCAN+rVV10 it distorted past our own limit of 0.40 Å rms. It ended 0.56 Å rms from that lattice's sites. That end lies at +443.3 meV per formula unit from the wurtzite phase."}, "zinc blende": {"search": "PET-MAD relaxed 51 starts, of which 51 kept this phase, and r²SCAN+rVV10 refined 2.", "r²SCAN+rVV10": {"a_A": 4.574, "volume_per_cation_site_A3": 23.93, "by_element": {"Al": {"coordination": 3.9, "bond_A": 1.912, "bader_charge_e": 2.48}, "La": {"coordination": 4.0, "bond_A": 2.347, "bader_charge_e": 1.8}, "Ga": {"coordination": 4.0, "bond_A": 1.973, "bader_charge_e": 1.59}, "N": {"coordination": 3.4, "bond_A": 1.93, "bader_charge_e": -2.22}}}, "r²SCAN": {"a_A": 4.582}, "PBEsol": {"a_A": 4.577}, "LDA": {"a_A": 4.54}, "gap_eV": {"r²SCAN+rVV10": 2.59, "r²SCAN": 2.6, "PBEsol": 2.04, "LDA": 2.16, "HSE06": 3.4}, "last_filled_and_first_empty_levels'_shifts_from_the_wurtzite_phase_eV": {"HSE06": [-0.1, -0.02]}}}, "r²SCAN+rVV10_structure_of_the_wurtzite_phase": {"cell_A": [[9.768, 0.0, 0.0], [0.0, 11.279, 0.0], [0.0, 0.0, 10.43]], "fractional_positions": {"Al": "0.9952 0.0158 0.9970; 0.1703 0.2389 0.9950; 0.9970 0.1607 0.2438; 0.9935 0.0149 0.4996; 0.1535 0.2453 0.4953; 0.0006 0.1664 0.7487; 0.1709 0.4082 0.7525; 0.9990 0.6782 0.2709; 0.1647 0.9444 0.2597; 0.9917 0.4931 0.5204; 0.9891 0.6668 0.7512; 0.1644 0.9299 0.7570; 0.3346 0.1697 0.2585; 0.5172 0.3946 0.2486; 0.5184 0.2463 0.4895; 0.3393 0.4880 0.9923; 0.4989 0.7578 0.9877; 0.4994 0.9300 0.2482; 0.5074 0.7598 0.5162; 0.5006 0.9203 0.7476; 0.8291 0.2339 0.9865; 0.6767 0.1520 0.2577; 0.6742 0.9949 0.4981; 0.8321 0.2433 0.5119; 0.6747 0.1545 0.7409; 0.8201 0.4049 0.7371; 0.6571 0.5021 0.9812; 0.8461 0.9187 0.2472; 0.6743 0.5032 0.5189; 0.8274 0.7492 0.5124; 0.6653 0.6716 0.7487; 0.8356 0.9184 0.7482", "Ga": "0.1740 0.4050 0.2460; 0.3341 0.0044 0.9996; 0.3417 0.0183 0.5002; 0.3311 0.1665 0.7418; 0.5006 0.4195 0.7471; 0.3317 0.6674 0.7694; 0.6716 0.9899 0.9995; 0.8207 0.7561 0.9945", "La": "0.9894 0.4773 0.9883; 0.1349 0.7638 0.0079; 0.1635 0.7744 0.5028; 0.5154 0.2523 0.9984; 0.3227 0.6598 0.2238; 0.3401 0.4863 0.4926; 0.8505 0.4122 0.2693; 0.6593 0.6712 0.2502", "N": "0.0010 0.0051 0.1823; 0.1620 0.2386 0.1847; 0.9868 0.1720 0.4324; 0.1271 0.4014 0.4321; 0.9989 0.0029 0.6859; 0.1604 0.2495 0.6804; 0.0008 0.1753 0.9337; 0.1965 0.3929 0.9301; 0.0534 0.5360 0.1962; 0.1418 0.7832 0.2582; 0.9653 0.6469 0.4472; 0.1651 0.9728 0.4354; 0.0022 0.4955 0.7065; 0.1584 0.7571 0.7391; 0.9593 0.6625 0.9219; 0.1583 0.9517 0.9329; 0.3339 0.0102 0.1941; 0.5111 0.2296 0.2259; 0.3358 0.1880 0.4432; 0.5505 0.4051 0.4271; 0.3341 0.9963 0.6875; 0.5092 0.2469 0.6841; 0.3187 0.1591 0.9272; 0.4983 0.4404 0.9232; 0.3516 0.4502 0.1797; 0.4958 0.7874 0.1624; 0.3637 0.6828 0.4419; 0.5079 0.9218 0.4380; 0.3243 0.5020 0.7092; 0.4987 0.7561 0.7008; 0.3442 0.6565 0.9595; 0.4978 0.9189 0.9298; 0.6745 0.9939 0.1948; 0.8320 0.2245 0.1736; 0.6794 0.1570 0.4445; 0.8304 0.4103 0.4930; 0.6686 0.9926 0.6825; 0.8356 0.2385 0.6904; 0.6934 0.1389 0.9180; 0.7865 0.3872 0.9191; 0.6542 0.4789 0.1601; 0.8606 0.7622 0.1802; 0.6646 0.6694 0.4788; 0.8418 0.9125 0.4386; 0.6658 0.5068 0.6967; 0.8329 0.7555 0.6930; 0.6585 0.6712 0.9379; 0.8437 0.9191 0.9341"}}, "notes_on_the_results": {"doubts": ["In the r²SCAN+rVV10 relaxation's own k-point and electronic state, the zinc blende phase lies at 23.8 meV per formula unit, and not 26.5."]}, "run_times": ["one phase's search with PET-MAD, and its r²SCAN+rVV10 relaxations in our DFT code, 6 runs (96 atoms): 180 to 716 s each on 4 vCPUs (AMD EPYC).", "one route's r²SCAN+rVV10 relaxations and elastic bands in our DFT code, with starts and steps from PET-MAD (96 atoms): 1,491 s on 4 vCPUs (AMD EPYC).", "r²SCAN+rVV10 single points in our DFT code, with a search for lower electronic states and Bader charges (96 atoms): 727 s on 16 vCPUs (Intel Xeon).", "the phases, bands and saddle relaxed again in r²SCAN, in our DFT code, with steps from PET-MAD (96 atoms): 585 s on 8 vCPUs (AMD EPYC 9755).", "r²SCAN single points in our DFT code, with a search for lower electronic states (96 atoms): 104 s on 8 vCPUs (AMD EPYC 9755).", "the phases, bands and saddle relaxed again in PBEsol, in our DFT code, with steps from PET-MAD (96 atoms): 581 s on 8 vCPUs (Intel Xeon 6975P-C).", "PBEsol single points in our DFT code, with a search for lower electronic states (96 atoms): 98 s on 8 vCPUs (AMD EPYC 9755).", "the phases, bands and saddle relaxed again in LDA, in our DFT code, with steps from PET-MAD (96 atoms): 573 s on 8 vCPUs (AMD EPYC 9755).", "LDA single points in our DFT code, with a search for lower electronic states (96 atoms): 79 s on 8 vCPUs (AMD EPYC 9755).", "HSE06 single points in our DFT code, with a search for lower electronic states (96 atoms): 34 s on one H100."]}